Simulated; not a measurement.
{"formula": "Na2AgRhBr6", "space_group": "R3", "property": "relaxed structure and formation energy", "method": {"name": "r²SCAN+rVV10", "program": "dft"}, "notes": ["A learned potential took the relaxation's first steps, and DFT finished it. No distortion of lower symmetry was looked for, except any that an order of spins or orbitals brings, so the crystal may be unstable against one.", "The hull is built from a list of measured and predicted phases of these elements, in the same method. Most of those were relaxed by a learned potential and then loosely by DFT, which in a few left the potential's cell as it was.", "In our tests the cohesive energies of 22 transition metals missed by 0.4 eV per atom on average, and a compound carries its elements' errors in proportion.", "A label such as Na1 counts that element's sites, in the structure's order.", "The formation energy is relative to bcc Na, fcc Ag, fcc Rh and solid Br₂.", "Our list of phases has no other structure of this formula, so none was compared.", "r²SCAN+rVV10 puts Cu's and Ag's filled d levels too high, so such a compound's gap is typically 1 to 2 eV too narrow, and can close."], "structure": {"cell": {"a": 7.05, "c": 18.04}, "sites": [["Na", "3a", 0, 0, 0], ["Na", "3a", 0, 0, 0.487], ["Ag", "3a", 0, 0, 0.1982], ["Rh", "3a", 0, 0, 0.691], ["Br", "9b", 0.0212, 0.3979, 0.437], ["Br", "9b", 0.0612, 0.6968, 0.2761]], "relaxed_in": "r²SCAN+rVV10", "before_relaxation": {"source": "a calculated one from the Alexandria database", "space_group": "R3", "cell": {"a": 7.188, "c": 18.307}, "sites": [["Na", "3a", 0, 0, 0], ["Na", "3a", 0, 0, 0.4855], ["Ag", "3a", 0, 0, 0.2009], ["Rh", "3a", 0, 0, 0.6913], ["Br", "9b", 0.022, 0.4013, 0.4367], ["Br", "9b", 0.0647, 0.6969, 0.2763]]}}, "values": {"formation_energy_eV_per_atom": -0.979, "energy_above_hull_meV_per_atom": 53, "cohesive_energy_eV_per_atom": 2.99, "band_gap_eV": 1.38, "gap_is_direct": true, "least_direct_gap_eV": 1.38, "density_g_per_cm3": 4.72, "volume_Å3_per_atom": 25.88, "magnetic_order": "none", "dimensions_of_bonding": 3, "is_polar": true, "nearest_neighbours_Å": {"Rh–Br": 2.51, "Ag–Br": 2.77, "Na–Br": 2.87}, "neighbours": {"Na1": "6 Br (3 at 2.87 and 3 at 2.97 Å) [NaBr₆ octahedron, angles 74 to 108°]", "Na2": "6 Br (3 at 2.88 and 3 at 3.00 Å) [NaBr₆ octahedron, angles 72 to 111°]", "Ag": "6 Br (3 at 2.77 and 3 at 2.87 Å) [AgBr₆ octahedron, angles 87 to 96°]", "Rh": "6 Br at 2.51 Å [RhBr₆ octahedron]", "Br1": "1 Rh at 2.51 Å, 1 Ag at 2.87 Å and 2 Na at 2.88 and 2.97 Å", "Br2": "1 Rh at 2.51 Å, 1 Ag at 2.77 Å and 2 Na at 2.87 and 3.00 Å"}, "shortest_distances_of_other_pairs_Å": {"Na–Ag": 3.58, "Na–Rh": 3.68}, "lowest_mixture_of_other_formulas": [{"formula": "NaBr", "space_group": "Fm-3m", "share_of_atoms": 0.4, "formation_energy_eV_per_atom": -1.8, "structure_is_from": "the Materials Project"}, {"formula": "RhBr3", "space_group": "C2/m", "share_of_atoms": 0.4, "formation_energy_eV_per_atom": -0.563, "structure_is_from": "the Materials Project"}, {"formula": "AgBr", "space_group": "Fm-3m", "share_of_atoms": 0.2, "formation_energy_eV_per_atom": -0.436, "structure_is_from": "the Materials Project"}], "energy_above_that_mixture_meV_per_atom": 53}, "notes_on_the_results": {"notes": ["Through its 6 Br, Na1 shares a face with 1 Ag, edges with 3 Rh, and corners with 6 Na (Na–Br–Na 115 to 125°) and 3 Ag. Through its 6 Br, Na2 shares a face with 1 Rh, edges with 3 Ag, and corners with 6 Na (Na–Br–Na 115 to 125°) and 3 Rh. Through its 6 Br, Ag shares a face with 1 Na, edges with 3 Na, and corners with 3 Na and 6 Rh. Through its 6 Br, Rh shares a face with 1 Na, edges with 3 Na, and corners with 3 Na and 6 Ag.", "No moments survive from a start with parallel spins.", "The band gap is direct, at the zone-boundary point k = (0, 0.5, 1). Here k is in the reciprocal axes of the conventional cell."], "on_the_method": {"known_error": "On compounds with a large volume per atom in our tests, it missed measured formation enthalpies by 0.06 eV per atom and volumes by 1.7% on average. Its competing phases and elements may have used any of our builds. Put on one zero, their energies agreed within 0.13 meV per atom in nine of ten, but about one magnetic run in fifty ended in another state."}}, "run_times": {"relaxation_and_ground_state": ["The learned potential PET-MAD, first guess at the structure, which DFT may not use (10 atoms): 12 s on 4 vCPUs (AMD EPYC).", "r²SCAN+rVV10 single point, 2 runs (10 atoms): 18 s (162 k-points) and 21 s (50 k-points, spin-polarised) on 4 vCPUs (Intel Xeon).", "r²SCAN+rVV10 relaxation (10 atoms, 50 k-points, 5 steps): 9 s on 16 vCPUs (Intel Xeon).", "r²SCAN+rVV10 single point with band energies, 2 runs (10 atoms, 50 k-points): 14 s (bands at 7 k-points) and 27 s (bands at 41 k-points) on 4 vCPUs (Intel Xeon).", "Together these used 8.5 vCPU-minutes."]}}